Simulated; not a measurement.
{"formula": "MgZrPdAg", "space_group": "F-43m", "property": "optical response and colour of a metal", "method": {"name": "r²SCAN", "program": "dft", "known_error": "In our tests on 21 metals, its reflectance near 633 nm missed the measured one by 4 percentage points in the median, but by 19 to 28 in copper, TiN and AuAl₂, and in an earlier test by 38 in VN."}, "notes": ["The spectrum is that of independent particles, without local fields or spin–orbit coupling. The free electrons' damping isn't calculated, but taken as 0.1 eV. The transitions between bands are smeared by 0.1 eV, and their lifetimes, which would smooth peaks and dips, are left out.", "A reflectance is a flat surface's at normal incidence, and the colour is that of its mirror reflection in daylight. They and ε are means over polarisations. The film is free-standing and has that mean ε, and the sunlight is AM1.5G. The sphere is far smaller than the wavelength, and a value for a range is a mean over photon energy. The dip is the lowest clear local minimum from 390 to 750 nm, and its place is only rough.", "r²SCAN puts the filled d bands of Ag too high, so any transitions from them begin too low, in a true metal by some tenths of an eV.", "The lowest plasmon is taken as the first energy at which ε₁ rises through zero with an ε₂ under 2, or under 5 if that zero is sharp. The strongest peak of energy loss can lie far higher. Over 8 eV ε₁ often grazes zero, so the plasmon can be many eV wide, and another zero could have counted. Its energy hasn't been tested against measurement."], "values": {"unscreened_plasma_energy_of_free_electrons_eV": 4.74, "lowest_plasmon_eV": 12.05, "interband_onset_eV": null, "reflectance_percent": {"450 nm": 40, "550 nm": 47, "633 nm": 48, "650 nm": 49}, "permittivity_at_633_nm": {"ε1": -1.6, "ε2": 12}, "dip_in_reflectance": {"wavelength_nm": 430, "reflectance_percent": 37}, "interband_ε2": {"0.5 eV": 81, "0.75 eV": 34, "1 eV": 19, "1.25 eV": 14, "1.5 eV": 11, "2 eV": 12, "3 eV": 10, "5 eV": 8.7}, "plasmonic_quality_−ε1/ε2_at_633_nm": 0.13, "colour_CIELAB": {"L*": 74, "a*": -1, "b*": 7, "C*": 7}, "sunlight_absorbed_by_an_opaque_piece_percent": 42, "daylight_through_a_10_nm_film_percent": 36, "absorption_of_a_small_sphere_in_water_um2_per_um3": {"400 to 700 nm": 22, "700 to 1350 nm": 8.4}, "mean_interband_ε2_from_800_to_2500_nm": 26}, "structure": {"cell": {"a": 6.619}, "sites": [["Mg", "4a", 0, 0, 0], ["Zr", "4b", 0.5, 0.5, 0.5], ["Pd", "4c", 0.25, 0.25, 0.25], ["Ag", "4d", 0.75, 0.75, 0.75]], "relaxed_in": "r²SCAN", "starting_structure": "a calculated one from the Alexandria database"}, "ground_state": {"method": "r²SCAN", "program": "dft", "energy_above_hull_meV_per_atom": 51, "magnetic_order": "none"}, "notes_on_the_results": {"notes": ["The mean ε₁ first rises through zero at 2.74 eV, but with an ε₂ of 8.9 that is too damped to count as a plasmon. The lowest zero that is sharp, or has little loss, is the plasmon at 12.05 eV.", "The mean ε₂ of the transitions between bands is already over 1 at 0.3 eV, the lowest energy that is looked at, so no onset is given. A clear window, in which it stays under 1 just above the plasmon, is looked for only where the plasmon lies under 5 eV.", "The absorption of a small sphere of it in water has no strong, clear peak between 0.5 and 5 eV, but rises to 50 μm² per μm³ by 5 eV. The sphere's plasmon needs ε₁ near −3.5 and a small ε₂."]}, "run_times": {"this_property": ["r²SCAN single point with independent-particle optics (4 atoms, 9×9×9 k-mesh, 63 bands, k·p interpolation between the k-points): 44 s on 4 vCPUs (Intel Xeon)."]}}